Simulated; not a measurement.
{"formula": "Tl3LaNp2Se6", "space_group": "C2/m", "property": "magnetic ordering temperature, exchange couplings and magnons", "method": {"name": "r²SCAN+rVV10 fit to collinear orders' energies, with a classical Monte Carlo", "program": "The DFT code and UppASD 6.0.2", "known_error": "Our tests had too few crystals with such spins to give its error."}, "notes": ["These values belong to the calculated collinear order, which may well not be the real one, and another order would have others.", "The couplings are from the energies of collinear orders, with the relaxed crystal held. 16 runs were made, in cells of up to 24 atoms. The k-meshes have 12 to 27 points.", "The Curie–Weiss temperature is much rougher than an ordering temperature, and can have the wrong sign where couplings compete.", "With the same couplings, quantum spins S would have mean-field and Curie–Weiss temperatures (S + 1)/S times as large as these classical ones.", "The remaining notes are on the crystal's structure and ground state.", "A partly filled 5f shell has several states in r²SCAN, and a calculation can end in one that is up to 0.1 eV per atom above the lowest, with another gap and another ranking of the magnetic orders.", "The ground state's moments on neptunium are the spins alone, without the orbital moments that spin–orbit coupling brings. The real moments on neptunium, and their order, may be quite different, or they may vanish.", "r²SCAN puts the filled 5f levels of neptunium too high and the empty ones too low, so the real gap may be much wider than r²SCAN's.", "With spin–orbit coupling a gap in r²SCAN+rVV10 is usually too narrow, so it needn't be nearer the real one than the gap without.", "r²SCAN+rVV10 can choose the wrong magnetic order, or give one to a crystal that really has none."], "caution": "The crystal's structure or ground state is in some doubt; see the notes after the results.", "structure": {"cell": {"a": 7.461, "b": 12.922, "c": 8.012, "beta": 108.08}, "sites": [["Tl", "2a", 0, 0, 0], ["Tl", "4g", 0, 0.3343, 0], ["La", "2d", 0, 0.5, 0.5], ["Np", "4h", 0, 0.1668, 0.5], ["Se", "4i", 0.2306, 0, 0.7104], ["Se", "8j", 0.2406, 0.3303, 0.7123]], "relaxed_in": "r²SCAN+rVV10", "starting_structure": "a calculated one from the Alexandria database"}, "values": {"curie_temperature_K": null}, "ground_state": {"method": "r²SCAN+rVV10", "program": "dft", "energy_above_hull_meV_per_atom": 0, "magnetic_order": "ferromagnetic", "kind_of_order_is_decided_in_this_method": false}, "notes_on_the_results": {"notes": ["Because of the f moments of Np, none of the figures below is given as a value.", "They are fitted to E = −Σ J e·e over pairs of unit vectors, so a positive J favours parallel spins. There are 7 couplings, out to 8.6 Å, which take in those of longer bonds. Of the couplings, 1 is too small to tell from none, and taken as none. The fit has no separate term for one bond within that reach, at 8.62 Å, so its coupling is either missing or taken in by others. The fit misses the energies by 0.06 meV per spin, where those energies span 4.3 meV per spin. So large a misfit could hide weak couplings that matter, so the results are rough. The spins are Np 4.0 μB, by the orders' net moments. Spin–orbit coupling is left out, and the functional describes the f moments of Np badly, so what follows may be far from the truth. One of the orders lies 0.81 meV per spin below the calculated order.", "The chief couplings in meV, each with the first atom's number of such neighbours: Np–Np +1.53 (2 at 4.31 Å), +1.14 (1 at 4.31 Å), −0.23 (4 at 7.46 Å), −0.11 (2 at 7.46 Å), −0.13 (2 at 8.01 Å), −0.77 (1 at 8.61 Å).", "All of one atom's couplings add up to: Np +2.03 meV.", "Cooled in UppASD, the model ends in a spiral with a period of about 12 Å, 0.90 meV per spin below this order. That gain is 47.0% of the cooled state's energy. In that state the Np–Np pairs at 4.31 Å that are parallel in this order have a mean cosine of +0.58, and the Np–Np pairs at 8.61 Å that are parallel in this order have a mean cosine of −0.87.", "In a classical Monte Carlo (UppASD) the cooled state orders at 6.1 K, against 15 K in mean field. That state isn't the collinear order that was calculated. The Curie–Weiss temperature is +7.8 K for these classical spins.", "The remaining notes are on the crystal's structure and ground state.", "The magnetic order is undecided, since the lowest states are too close to rank with confidence.", "The gap depends on the order: in r²SCAN+rVV10 and on the same k-points, another state, with opposed spins and no net moment, has a gap that is 0.08 eV wider."]}, "run_times": {"this_property": ["r²SCAN+rVV10 single point, 2 runs (12 atoms, 3×3×3 k-mesh, spin-polarised): 86 s to 3.3 min each on 4 vCPUs (Intel Xeon).", "r²SCAN+rVV10 single point, 14 runs (24 atoms, spin-polarised): from 78 s (12 k-points) to 24 min (18 k-points) on 16 vCPUs (Intel Xeon), summing to 71 min.", "UppASD, classical Heisenberg Monte Carlo temperature scan with the model's ground state (2 spins and 12 couplings per cell, supercells of some thousands of spins): 31 s on 16 vCPUs (AMD EPYC).", "Together these used 19 vCPU-hours."]}}